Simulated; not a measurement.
{"formula": "LiNb4O6", "space_group": "Pmmm", "property": "optical response and colour of a metal", "method": {"name": "r²SCAN", "program": "dft", "known_error": "In our tests on 21 metals, its reflectance near 633 nm missed the measured one by 4 percentage points in the median, but by 19 to 28 in copper, TiN and AuAl₂, and in an earlier test by 38 in VN."}, "notes": ["The spectrum is that of independent particles, without local fields or spin–orbit coupling. The free electrons' damping isn't calculated, but taken as 0.1 eV. The transitions between bands are smeared by 0.1 eV, and their lifetimes, which would smooth peaks and dips, are left out.", "A reflectance is a flat surface's at normal incidence, and the colour is that of its mirror reflection in daylight. They and ε are means over polarisations. The film is free-standing and has that mean ε, and the sunlight is AM1.5G. The sphere is far smaller than the wavelength, and a value for a range is a mean over photon energy. The dip is the lowest clear local minimum from 390 to 750 nm, and its place is only rough.", "Correlation, which makes the electrons of a narrow d band heavier, is left out, so the real plasma energies are probably lower.", "The lowest plasmon is taken as the first energy at which ε₁ rises through zero with an ε₂ under 2, or under 5 if that zero is sharp. The strongest peak of energy loss can lie far higher. Over 8 eV ε₁ often grazes zero, so the plasmon can be many eV wide, and another zero could have counted. Its energy hasn't been tested against measurement."], "values": {"unscreened_plasma_energy_of_free_electrons_eV": 3.31, "least_unscreened_plasma_energy_over_polarisations_eV": 3.2, "polarisation_of_plasmon_and_onset": "none, as they are those of the mean ε", "lowest_plasmon_eV": 12.92, "interband_onset_eV": null, "reflectance_percent": {"450 nm": 37, "550 nm": 41, "633 nm": 42, "650 nm": 41}, "permittivity_at_633_nm": {"ε1": 6.7, "ε2": 13}, "dip_in_reflectance": {"wavelength_nm": 480, "reflectance_percent": 36}, "interband_ε2": {"0.5 eV": 4.4, "0.75 eV": 4.6, "1 eV": 7.3, "1.25 eV": 7.2, "1.5 eV": 8.4, "2 eV": 13, "3 eV": 10, "5 eV": 7.3}, "colour_CIELAB": {"L*": 70, "a*": 1, "b*": 4, "C*": 4}, "sunlight_absorbed_by_an_opaque_piece_percent": 60, "daylight_through_a_10_nm_film_percent": 36, "width_of_hyperbolic_range_eV": 0.0, "absorption_of_a_small_sphere_in_water_um2_per_um3": {"400 to 700 nm": 18, "700 to 1350 nm": 6.7}, "mean_interband_ε2_from_800_to_2500_nm": 6.3}, "structure": {"cell": {"a": 4.115, "b": 4.156, "c": 8.244}, "sites": [["Li", "1a", 0, 0, 0], ["Nb", "1c", 0, 0, 0.5], ["Nb", "1h", 0.5, 0.5, 0.5], ["Nb", "2r", 0, 0.5, 0.2436], ["O", "1d", 0.5, 0, 0.5], ["O", "1e", 0, 0.5, 0], ["O", "2q", 0, 0, 0.2416], ["O", "2t", 0.5, 0.5, 0.2478]], "relaxed_in": "r²SCAN", "starting_structure": "a guess, made by putting other elements into another crystal's structure, and relaxing or resizing it with learned potentials"}, "ground_state": {"method": "r²SCAN", "program": "dft", "energy_above_hull_meV_per_atom": 101, "magnetic_order": "none"}, "notes_on_the_results": {"notes": ["The free electrons' plasma energy is 3.31 eV (3.2 along a, 3.4 along b and 3.4 along c). The mean ε₁ first rises through zero at 0.84 eV, but with an ε₂ of 7.7 that is too damped to count as a plasmon. The lowest zero that is sharp, or has little loss, is the plasmon at 12.92 eV.", "Up to 8 eV, the mean ε₂ of the transitions between bands has local peaks of 13 at 2.0 eV and 7.3 at 5.2 eV. It is already over 1 at 0.3 eV, the lowest energy that is looked at, so no onset is given. A clear window, in which it stays under 1 just above the plasmon, is looked for only where the plasmon lies under 5 eV.", "At 633 nm, depending on the polarisation, it reflects 41% along a, 45% along b and 39% along c, a contrast of 6 points.", "Between 0.5 and 5 eV, a small sphere of it in water absorbs with its most prominent peak at 3.48 eV, where its cross-section for each volume is 56 μm² per μm³ and ε is −1.7 + 4.3i for the polarisation that absorbs most. The sphere's plasmon needs ε₁ near −3.5 and a small ε₂.", "From 5.75 eV to 6.89 eV, ε₁ is negative for one polarisation and positive for another, and that is the widest of several such stretches. But to count as hyperbolic it has to be larger in size than ε₂ in both, and no such range is 0.05 eV wide. Within that stretch it comes nearest at 6.33 eV, where ε is 0.02 + 4.5i along a, 1.1 + 4.9i along b and −1.1 + 5.1i along c.", "The remaining notes are on the crystal's structure and ground state.", "The crystal's relaxation began in space group Pmm2 with 11 atoms in the primitive cell, and ended within 0.03 Å of the higher symmetry of space group Pmmm."]}, "run_times": {"this_property": ["r²SCAN single point with independent-particle optics (11 atoms, 448 k-points, 65 empty bands): 41 min on 4 vCPUs (AMD EPYC)."]}}